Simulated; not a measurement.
{"material": "amorphous In₄₀Al₂₆Sn₂₁Zn₁₃ oxide", "family": "amorphous oxide semiconductors", "design": {"base": "In", "second": "Zn", "second_percent": 13, "third": "Al", "third_percent": 26, "fourth": "Sn", "fourth_percent": 21}, "nominal_atomic_percent": {"Al": 10.24, "In": 15.75, "O": 60.63, "Sn": 8.27, "Zn": 5.12}, "method": "One cell of this glass, which learned potentials quenched from the melt and DFT then relaxed. One cell's values scatter about the glass's. Springs kept the hot anions from pairing. So fast a quench leaves more disorder than a real glass has, and the composition may really crystallise or unmix. VASP then calculated the cells in r²SCAN+rVV10 at one k-point, without spin. A cell counts as relaxed if no force is over 0.15 eV/Å. A learned potential proposes how the ions follow a strain or a field, and directions in which it slides are pinned. That can leave one cell's modulus a fifth too high. The moduli are Voigt's averages, an upper bound. Neighbours are counted within 1.32 times the cation's usual distance to its three nearest anions, and their means are over the cations. The mean bond length averages each kind of bond's median. The formation energy is from the elements' crystals and molecules, whose runs had their own cutoff and k-meshes, with no correction. The electrons' responses are plain r²SCAN's. ε∞ is from our DFT code, by perturbation theory on a 3×3×3 mesh, with the cells as VASP had relaxed them. The ions' part of κ is VASP's, with Born charges from a finite field at one k-point. The spectrum is VASP's, of independent electrons on a 3×3×3 mesh, with the empty bands raised by HSE06's shift. Tauc's line is fitted where α is 30,000 to 200,000 per cm, and no gap is given where it ends well below the cells' lowest transitions. The index is at 633 nm, from our DFT code's ε∞, with that spectrum's dispersion.", "check_against_measurements": {"summary": "Against measurements on dense films and bulk glasses of oxides and oxynitrides, this method's mean error, and its root-mean-square error in a change, were: density 1% low and 5% (45 cases); Young's modulus 18% low and 21% (29 cases); index 1% high and 3% (34 cases); dielectric constant κ 3% low and 37% (76 cases); Tauc gap 13% low and 23% (31 cases, and 1 with no value). Over amorphous materials of all sorts, they were 1% high and 2% for 50 bond lengths, and 1% high and 13% for 53 coordination numbers. No formation energy or thermal conductivity was compared. Those cases had ε∞ from VASP's finite field at one k-point, so the index and κ with our DFT code's ε∞ haven't been compared with measurements.", "properties": {"density": {"bar": "met", "least_change_taken_as_resolved": "12%"}, "Young's modulus": {"bar": "missed, with an error in a change of 21% (23% among films), against a bar of 11% and 64% for predicting no change", "least_change_taken_as_resolved": "26%"}, "refractive index": {"bar": "missed, with an error in a change of 4.1% among films, against a bar of 3.5% and 19% for predicting no change", "least_change_taken_as_resolved": "7%"}, "dielectric constant κ": {"bar": "missed, with an error in a change of 37% (45% among films), against a bar of 15% and 90% for predicting no change", "least_change_taken_as_resolved": "57%"}, "mean bond length": {"bar": "missed, with an error in a change of 2.7% among films, against a bar of 2% and 22% for predicting no change", "least_change_taken_as_resolved": "4%"}, "mean coordination number": {"bar": "missed, with an error in a change of 13% (15% among films), against a bar of 10% and 69% for predicting no change", "least_change_taken_as_resolved": "17%"}}}, "atoms_in_the_cell": {"Al": 10, "In": 16, "O": 60, "Sn": 8, "Zn": 5}, "density_g_per_cm3": 6.058, "youngs_modulus_gpa": 125.145, "mean_coordination": 5.385, "mean_bond_length_angstrom": 2.055, "formation_energy_ev_per_atom": -2.125, "static_dielectric_constant": 15.153, "refractive_index": 2.045, "bulk_modulus_gpa": 123.224, "shear_modulus_gpa": 47.021, "electronic_dielectric_constant": 4.017, "hse06_gap_between_levels_at_gamma_ev": 2.602, "failures": [], "structure_from_the_learned_potential": {"cubic_cell_side_angstrom": 10.601, "positions_angstrom": {"Al": [[6.998, 2.477, 5.594], [6.62, 4.226, 2.79], [4.151, 5.684, 2.033], [6.906, 6.673, 4.141], [4.584, 4.376, 5.342], [2.121, 8.167, 9.09], [5.811, 3.499, 8.065], [1.98, 5.59, 0.081], [2.945, 3.038, 3.28], [7.116, 6.825, 1.299]], "In": [[7.755, 8.502, 8.733], [7.757, 5.619, 7.03], [2.696, 10.272, 0.893], [6.56, 9.72, 5.486], [3.77, 8.683, 3.643], [0.621, 2.841, 0.503], [10.473, 7.65, 0.514], [4.974, 6.389, 9.542], [5.779, 1.261, 2.759], [8.588, 9.399, 2.653], [2.223, 6.192, 4.96], [8.302, 4.131, 0.1], [4.944, 0.359, 8.283], [4.11, 2.907, 0.038], [9.884, 8.036, 6.104], [9.281, 2.795, 8.18]], "O": [[4.879, 10.477, 4.191], [10.175, 4.197, 9.511], [9.876, 0.481, 2.206], [4.663, 2.579, 3.972], [3.605, 7.512, 8.44], [0.104, 1.328, 7.437], [0.395, 5.164, 4.193], [5.637, 9.244, 7.254], [3.772, 3.94, 1.922], [2.1, 9.879, 2.833], [4.252, 3.051, 6.67], [9.47, 4.42, 6.759], [8.077, 10.534, 4.383], [3.547, 6.24, 0.444], [0.117, 9.837, 4.993], [1.655, 2.202, 2.258], [9.667, 3.64, 1.778], [6.733, 10.255, 9.483], [9.179, 6.94, 8.088], [6.441, 3.981, 6.366], [9.928, 7.737, 2.592], [10.224, 1.982, 4.57], [8.979, 1.881, 10.126], [7.971, 5.358, 3.199], [5.945, 1.157, 6.174], [5.711, 7.837, 4.908], [4.617, 4.392, 9.058], [6.787, 3.09, 1.32], [3.012, 8.175, 5.499], [2.947, 4.277, 4.526], [0.754, 5.836, 1.278], [8.631, 6.136, 0.704], [0.813, 6.777, 6.459], [2.293, 1.719, 4.602], [3.256, 0.183, 6.946], [1.375, 4.124, 7.125], [9.064, 9.042, 10.498], [6.409, 7.725, 10.511], [5.901, 5.582, 1.559], [7.119, 7.847, 2.714], [8.297, 1.909, 6.593], [1.246, 6.542, 9.338], [3.304, 6.68, 3.174], [7.433, 4.116, 8.753], [4.452, 1.091, 1.1], [7.272, 2.68, 3.835], [3.127, 1.836, 8.945], [8.177, 6.931, 5.387], [5.784, 2.079, 9.156], [5.707, 5.157, 4.086], [7.011, 0.025, 1.569], [1.06, 0.834, 10.346], [1.668, 8.605, 0.149], [1.163, 9.287, 8.165], [2.181, 3.913, 10.247], [4.346, 8.911, 1.688], [3.94, 9.838, 9.778], [4.048, 5.737, 6.326], [8.573, 9.51, 6.915], [6.29, 6.838, 7.91]], "Sn": [[0.923, 0.657, 3.549], [4.008, 1.313, 5.5], [0.182, 5.53, 7.936], [1.73, 0.547, 8.312], [5.602, 9.584, 0.413], [9.509, 0.499, 5.935], [4.57, 7.612, 6.664], [9.887, 5.625, 2.652]], "Zn": [[0.38, 3.671, 5.453], [9.854, 0.161, 0.081], [9.007, 2.211, 2.98], [7.128, 1.418, 10.464], [2.921, 3.614, 8.017]]}}, "structure_relaxed_by_dft": {"cubic_cell_side_angstrom": 10.599, "positions_angstrom": {"Al": [[6.996, 2.478, 5.603], [6.626, 4.222, 2.81], [4.147, 5.682, 2.026], [6.916, 6.67, 4.144], [4.579, 4.368, 5.34], [2.093, 8.144, 9.064], [5.815, 3.507, 8.075], [1.976, 5.576, 0.078], [2.946, 3.036, 3.28], [7.11, 6.833, 1.291]], "In": [[7.752, 8.506, 8.729], [7.756, 5.623, 7.029], [2.692, 10.256, 0.88], [6.562, 9.708, 5.483], [3.765, 8.679, 3.636], [0.613, 2.83, 0.502], [10.461, 7.642, 0.504], [4.971, 6.397, 9.535], [5.78, 1.261, 2.759], [8.59, 9.401, 2.654], [2.219, 6.188, 4.965], [8.304, 4.135, 0.104], [4.952, 0.368, 8.276], [4.098, 2.902, 0.039], [9.9, 8.048, 6.117], [9.292, 2.787, 8.182]], "O": [[4.88, 10.471, 4.185], [10.173, 4.201, 9.507], [9.872, 0.489, 2.201], [4.663, 2.579, 3.977], [3.595, 7.514, 8.437], [0.112, 1.325, 7.428], [0.396, 5.17, 4.197], [5.628, 9.245, 7.249], [3.776, 3.937, 1.926], [2.102, 9.881, 2.827], [4.257, 3.043, 6.659], [9.459, 4.412, 6.754], [8.078, 10.536, 4.383], [3.544, 6.228, 0.438], [0.124, 9.837, 4.99], [1.659, 2.205, 2.255], [9.665, 3.645, 1.78], [6.739, 10.26, 9.475], [9.179, 6.942, 8.09], [6.441, 3.979, 6.38], [9.933, 7.74, 2.592], [10.219, 1.98, 4.567], [8.984, 1.885, 10.13], [7.978, 5.358, 3.208], [5.947, 1.151, 6.174], [5.716, 7.827, 4.908], [4.608, 4.397, 9.051], [6.788, 3.09, 1.339], [3.006, 8.179, 5.497], [2.937, 4.272, 4.531], [0.749, 5.829, 1.272], [8.625, 6.143, 0.702], [0.823, 6.777, 6.469], [2.295, 1.712, 4.592], [3.248, 0.179, 6.94], [1.37, 4.119, 7.119], [9.052, 9.035, 10.492], [6.402, 7.732, 10.511], [5.902, 5.584, 1.572], [7.128, 7.845, 2.716], [8.291, 1.904, 6.603], [1.244, 6.522, 9.33], [3.306, 6.674, 3.175], [7.43, 4.126, 8.761], [4.449, 1.093, 1.106], [7.267, 2.686, 3.847], [3.129, 1.839, 8.94], [8.19, 6.942, 5.388], [5.783, 2.089, 9.165], [5.716, 5.151, 4.103], [7.012, 0.023, 1.573], [1.057, 0.825, 10.334], [1.656, 8.598, 0.128], [1.148, 9.276, 8.134], [2.177, 3.899, 10.252], [4.342, 8.903, 1.681], [3.949, 9.845, 9.768], [4.049, 5.733, 6.329], [8.576, 9.517, 6.921], [6.294, 6.844, 7.911]], "Sn": [[0.919, 0.659, 3.542], [4.005, 1.303, 5.496], [0.173, 5.521, 7.928], [1.734, 0.538, 8.309], [5.6, 9.592, 0.409], [9.506, 0.501, 5.929], [4.562, 7.614, 6.661], [9.89, 5.628, 2.658]], "Zn": [[0.391, 3.66, 5.443], [9.845, 0.156, 0.079], [8.994, 2.219, 2.974], [7.13, 1.421, 10.472], [2.925, 3.626, 8.007]]}}, "run_times": ["r²SCAN response to a field in our DFT code, 4 runs (99 to 102 atoms): 27 to 32 s each on one H100."]}